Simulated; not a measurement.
{"formula": "Ta8Rh", "space_group": "I4/mmm", "property": "optical response and colour of a metal", "method": {"name": "r²SCAN", "program": "dft", "known_error": "In our tests on 21 metals, its reflectance near 633 nm missed the measured one by 4 percentage points in the median, but by 19 to 28 in copper, TiN and AuAl₂, and in an earlier test by 38 in VN."}, "notes": ["The spectrum is that of independent particles, without local fields or spin–orbit coupling. The free electrons' damping isn't calculated, but taken as 0.1 eV. The transitions between bands are smeared by 0.1 eV, and their lifetimes, which would smooth peaks and dips, are left out.", "A reflectance is a flat surface's at normal incidence, and the colour is that of its mirror reflection in daylight. They and ε are means over polarisations. The film is free-standing and has that mean ε, and the sunlight is AM1.5G. The sphere is far smaller than the wavelength, and a value for a range is a mean over photon energy.", "The lowest plasmon is taken as the first energy at which ε₁ rises through zero with an ε₂ under 2, or under 5 if that zero is sharp. The strongest peak of energy loss can lie far higher. Over 8 eV ε₁ often grazes zero, so the plasmon can be many eV wide, and another zero could have counted. Its energy hasn't been tested against measurement."], "values": {"unscreened_plasma_energy_of_free_electrons_eV": 5.13, "least_unscreened_plasma_energy_over_polarisations_eV": 4.26, "polarisation_of_plasmon_and_onset": "along c", "lowest_plasmon_eV": 22.25, "interband_onset_eV": null, "reflectance_percent": {"450 nm": 53, "550 nm": 59, "633 nm": 64, "650 nm": 64}, "permittivity_at_633_nm": {"ε1": -8.4, "ε2": 23}, "interband_ε2": {"0.5 eV": 136, "0.75 eV": 54, "1 eV": 41, "1.25 eV": 39, "1.5 eV": 32, "2 eV": 22, "3 eV": 15, "5 eV": 13}, "plasmonic_quality_−ε1/ε2_at_633_nm": 0.36, "colour_CIELAB": {"L*": 81, "a*": 2, "b*": 6, "C*": 6}, "sunlight_absorbed_by_an_opaque_piece_percent": 34, "daylight_through_a_10_nm_film_percent": 21, "width_of_hyperbolic_range_eV": 0.0, "absorption_of_a_small_sphere_in_water_um2_per_um3": {"400 to 700 nm": 14, "700 to 1350 nm": 3.8}, "mean_interband_ε2_from_800_to_2500_nm": 53}, "structure": {"cell": {"a": 9.713, "c": 3.33}, "sites": [["Ta", "8h", 0.335, 0.335, 0], ["Ta", "8i", 0.3322, 0, 0], ["Rh", "2a", 0, 0, 0]], "relaxed_in": "r²SCAN", "starting_structure": "a calculated one from the Alexandria database"}, "ground_state": {"method": "r²SCAN", "program": "dft", "energy_above_hull_meV_per_atom": 2, "magnetic_order": "none"}, "notes_on_the_results": {"notes": ["The free electrons' plasma energy is 5.13 eV (4.3 across c and 6.5 along c). The plasmon is given for light polarised along c, where the crystal conducts best. That polarisation's ε₁ first rises through zero at 3.29 eV, but with an ε₂ of 14 that is too damped to count as a plasmon. The lowest zero that is sharp, or has little loss, is the plasmon at 22.25 eV.", "Up to 8 eV, the mean ε₂ of the transitions between bands has a local peak of 16 at 5.6 eV. For light polarised along c, the ε₂ of the transitions between bands is already over 1 at 0.3 eV, the lowest energy that is looked at, so no onset is given. A clear window, in which it stays under 1 just above the plasmon, is looked for only where the plasmon lies under 5 eV.", "At 633 nm, depending on the polarisation, it reflects 62% across c and 67% along c, a contrast of 4 points by the unrounded values.", "The absorption of a small sphere of it in water has no strong, clear peak between 0.5 and 5 eV, but rises to 34 μm² per μm³ by 5 eV. The sphere's plasmon needs ε₁ near −3.5 and a small ε₂.", "From 4.41 eV to 4.67 eV, ε₁ is negative for one polarisation and positive for another, and that is the widest of several such stretches. But to count as hyperbolic it has to be larger in size than ε₂ in both, and no such range is 0.05 eV wide. Within that stretch it comes nearest at 4.56 eV, where ε is 1.4 + 12i across c and −0.89 + 12i along c."]}, "run_times": {"this_property": ["r²SCAN single point with independent-particle optics (9 atoms, 375 k-points, 155 bands, k·p interpolation between the k-points): 83 s on 4 vCPUs (AMD EPYC)."]}}